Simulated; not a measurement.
{"formula": "C12H9EuN2O8", "space_group": "Cc", "property": "magnetic ground state among collinear orders", "method": {"name": "r²SCAN+rVV10", "program": "dft", "known_error": "On compounds whose moments are Eu's in our tests, it told rightly whether a magnet has a net moment or is an antiferromagnet in 40 of 65, gave a net moment to 25 of the 51 antiferromagnets, and gave moments to all 6 that have no magnetic order. Its competing phases and elements may have used one too. Put on one zero, their energies agreed within 0.13 meV per atom in nine of ten, but about one magnetic run in fifty ended in another state."}, "notes": ["The moments are spins alone, and a site's is that within a sphere whose radius is about 0.4 of its atom's shortest bond.", "r²SCAN puts Eu's filled 4f levels too high, which narrows the gap of a compound of divalent Eu or closes it, and its volume can be 5% too small. It also binds trivalent Eu too weakly, by about 0.6 eV for each Eu atom beyond its usual error, in our test against measurement.", "Beside the open 4f shell of trivalent Ce, Eu or Yb, the gap in r²SCAN+rVV10 usually opens at the 4f levels, and was 4 to 8 times too narrow in our tests on five oxides."], "caution": "Some of these results are doubtful; see the notes after them.", "values": {"magnetic_order": "ferromagnetic", "kind_of_order_is_decided_in_this_method": false, "net_moment_μB_per_formula_unit": 6.02, "magnetisation_T": 0.21, "site_moments_μB": {"Eu": 6.0}, "list_of_orders": [{"order": "parallel spins", "energy_meV_per_magnetic_atom": 0}, {"order": "spins opposed in none of the Eu–Eu pairs at 6.14 Å, none at 6.45 Å and all at 9.15 Å", "energy_meV_per_magnetic_atom": 0.1}, {"order": "spins opposed in all of the Eu–Eu pairs at 6.14 Å, none at 6.45 Å and half at 9.15 Å", "energy_meV_per_magnetic_atom": 0.7}, {"order": "spins opposed in half of the Eu–Eu pairs at 6.14 Å, half at 6.45 Å and half at 9.15 Å", "energy_meV_per_magnetic_atom": 0.7}]}, "structure": {"cell": {"a": 17.753, "b": 10.293, "c": 7.255, "beta": 97.44}, "sites": [["N", "4a", 0, 0.0881, 0], ["N", "4a", 0.0279, 0.3178, 0.8656], ["H", "4a", 0.1154, 0.2161, 0.4103], ["H", "4a", 0.1102, 0.41, 0.2327], ["H", "4a", 0.2037, 0.0915, 0.8848], ["H", "4a", 0.2267, 0.4495, 0.8055], ["H", "4a", 0.2379, 0.1386, 0.3291], ["H", "4a", 0.2583, 0.2221, 0.1619], ["H", "4a", 0.2829, 0.1972, 0.7504], ["H", "4a", 0.3374, 0.0799, 0.7346], ["H", "4a", 0.4869, 0.2637, 0.0197], ["Eu", "4a", 0.3942, 0.2406, 0.4573], ["C", "4a", 0.0123, 0.1429, 0.4988], ["C", "4a", 0.0364, 0.4401, 0.8107], ["C", "4a", 0.0685, 0.1031, 0.9428], ["C", "4a", 0.0824, 0.1316, 0.439], ["C", "4a", 0.0879, 0.2384, 0.8972], ["C", "4a", 0.1068, 0.4913, 0.7827], ["C", "4a", 0.1128, 0.0086, 0.4129], ["C", "4a", 0.1628, 0.2858, 0.8826], ["C", "4a", 0.1702, 0.4143, 0.8209], ["C", "4a", 0.3993, 0.4658, 0.1097], ["C", "4a", 0.4662, 0.0192, 0.7775], ["C", "4a", 0.4733, 0.4701, 0.0321], ["O", "4a", 0.1796, 0.0022, 0.3514], ["O", "4a", 0.2237, 0.2149, 0.9262], ["O", "4a", 0.2675, 0.2137, 0.2976], ["O", "4a", 0.3097, 0.1497, 0.6618], ["O", "4a", 0.3609, 0.4307, 0.6064], ["O", "4a", 0.3807, 0.3604, 0.1782], ["O", "4a", 0.4049, 0.0313, 0.3199], ["O", "4a", 0.4701, 0.1303, 0.7089]], "relaxed_in": "r²SCAN+rVV10", "starting_structure": "a measured one from the Crystallography Open Database"}, "ground_state": {"method": "r²SCAN+rVV10", "program": "dft", "energy_above_hull_meV_per_atom": 171}, "notes_on_the_results": {"notes": ["By their coarse meshes of k-points, the list's energies can be several meV off.", "The lowest orders that were compared lie within 1 meV per magnetic atom of each other, so in this method the crystal would order only below about 10 K, if at all, unless other pairs of spins couple more strongly.", "Its Eu has a moment of about 6 μB, which marks it as trivalent, or nearly so. The real trivalent ion has no moment in its ground state, since its orbital moment, which is left out here, cancels its spin. r²SCAN+rVV10 also puts its one empty majority-spin 4f level at or just above the Fermi level, which closes any real gap or makes it far too narrow.", "The magnetic order is undecided, since the lowest states are too close to rank with confidence. One of them has opposed spins and no net moment, and the values are for another.", "This is the lowest state found from nine collinear starts. The list's distances and energies, per Eu, are from rougher runs with fewer k-points, on the structure relaxed from parallel spins. With the full k-points, and relaxed only where that promised a gain, the best other state lies 0.1 meV per Eu higher. The list leaves out further states, from +0.7 up."]}}